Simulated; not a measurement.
{"formula": "Ba3CuFe2O9", "space_group": "P-3m1", "property": "band gap", "method": {"name": "HSE06, without phonons or spin–orbit coupling", "program": "dft", "known_error": "In our tests HSE06 left no gap in two magnets that are measured to have one of about 1 eV or more."}, "notes": ["The calculation keeps the crystal's symmetry, so it could miss a gap that needs orbitals or charges to order, or atoms to pair.", "The remaining notes are on the crystal's structure and ground state.", "r²SCAN binds monovalent Cu in oxides too weakly against divalent Cu and the metal, by about 0.1 eV for each Cu atom in our test against measurement. So it makes Cu₂O unstable against CuO and Cu, though the real one is stable.", "r²SCAN+U can choose the wrong magnetic order, or give one to a crystal that really has none."], "caution": "Some of these results are doubtful; see the notes after them.", "values": {"band_gap_eV": 0.0, "sizes_of_the_largest_moments_within_atomic_spheres_μB": {"Fe": 3.44, "Cu": 0.79, "O": 0.17}}, "structure": {"cell": {"a": 5.596, "c": 6.843}, "sites": [["Ba", "1a", 0, 0, 0], ["Ba", "2d", "1/3", "2/3", 0.3344], ["Cu", "1b", 0, 0, 0.5], ["Fe", "2d", "1/3", "2/3", 0.8298], ["O", "3e", 0.5, 0, 0], ["O", "6i", 0.1693, 0.8307, 0.6719]], "relaxed_in": "r²SCAN+U (U = 2.5 eV on Fe)", "starting_structure": "a calculated one from the Alexandria database"}, "ground_state": {"method": "r²SCAN+U", "program": "dft", "energy_above_hull_meV_per_atom": 100, "band_gap_eV": 0.0, "magnetic_order": "antiferromagnetic"}, "notes_on_the_results": {"notes": ["HSE06's run for the gap ends with other moments than the ground state's: the net moment per formula unit goes from 0.00 to 1.00 μB and the moment on one Cu goes from 0.00 to 0.79 μB.", "The remaining notes are on the crystal's structure and ground state.", "The crystal comes out as a metal with its U, which suits insulators: a U favours moments, and an order of charges or orbitals that would open a gap can be missed."]}, "run_times": {"this_property": ["HSE06 single point with band energies (30 atoms, 50 k-points, bands at 8 k-points, spin-polarised): 3.1 min on 32 vCPUs (AMD EPYC).", "PBEsol+U single point, 6 runs (30 atoms, 9 k-points, spin-polarised): 18 to 36 s each on 4 vCPUs (AMD EPYC), summing to 2.8 min.", "PBEsol+U search for the lowest filling of the orbitals (30 atoms, 9 k-points, spin-polarised, light settings): 16 s on 4 vCPUs (AMD EPYC).", "HSE06 single point with band energies (30 atoms, 50 k-points, bands at 8 k-points, spin-polarised): 2.3 min on 32 vCPUs (AMD EPYC).", "Together these used 3.1 vCPU-hours."]}}